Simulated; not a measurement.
{"formula": "Y6In5Al", "space_group": "Cmmm", "property": "plasma frequency and Fermi velocity", "method": {"name": "r²SCAN", "program": "The DFT code and BoltzTraP2 26.3.1", "known_error": "In our tests on 28 metals, its plasma frequencies missed the measured ones by 13% in the median and were mostly too high, most of all in the magnets Fe and FeSn, at 1.7 and 2.6 times the measured."}, "notes": ["BoltzTraP2 interpolated the bands from 2096 irreducible k-points. The sums over the Fermi surface are at 300 K, without spin–orbit coupling. The plasma frequency is Drude's, unscreened. All electrons are taken to have one mean free path λ, which isn't calculated. Correlations that make electrons heavier are left out."], "values": {"plasma_frequency_eV": 3.59, "rms_fermi_velocity_1e5_m_per_s": 5.39, "resistivity_times_mean_free_path_1e-16_ohm_m2": 23.3, "lowest_plasma_frequency_eV": 3.57, "highest_plasma_frequency_eV": 3.62, "resistivity_times_mean_free_path_along_best_axis_1e-16_ohm_m2": 22.7, "resistivity_times_mean_free_path_along_worst_axis_1e-16_ohm_m2": 23.9}, "structure": {"cell": {"a": 5.278, "b": 15.831, "c": 7.459}, "sites": [["Y", "4k", 0, 0, 0.2545], ["Y", "8n", 0, 0.3358, 0.2522], ["In", "2b", 0.5, 0, 0], ["In", "4i", 0, 0.1678, 0], ["In", "4j", 0, 0.1679, 0.5], ["Al", "2c", 0.5, 0, 0.5]], "relaxed_in": "r²SCAN", "starting_structure": "a calculated one from the Alexandria database"}, "ground_state": {"method": "r²SCAN", "program": "dft", "energy_above_hull_meV_per_atom": 41, "magnetic_order": "none"}, "notes_on_the_results": {"notes": ["The plasma frequency is 3.62 eV along a, 3.58 along c and 3.57 along b, with a root mean square of 3.59. On their own k-mesh, these sums have 0.44 states per eV and atom at the Fermi level.", "The resistivity times λ is 22.7 × 10⁻¹⁶ Ω m² along a, 23.3 along c and 23.9 along b, with a harmonic mean of 23.3."]}, "run_times": {"this_property": ["r²SCAN single point with band energies, 10 runs (12 atoms, 144 k-points): from 13 s (bands at 60 k-points) to 47 s (bands at 1,048 k-points) on 16 vCPUs (AMD EPYC), summing to 4.3 min.", "BoltzTraP2, band interpolation and Boltzmann transport, 5 runs (12 atoms, 7 bands): from 3 s (60 irreducible k-points) to 29 s (2,096 irreducible k-points) on 4 vCPUs (AMD EPYC), summing to 52 s.", "Together these used 73 vCPU-minutes."]}}